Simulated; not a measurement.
{"formula": "ZnS", "space_group": "F-43m", "property": "the optical frequencies, with the atoms that move in each", "method": {"name": "lattice dynamics at Γ, starting from the crystal as relaxed in HSEsol", "program": "our DFT code", "run_in": "HSEsol", "as_run": ["Our DFT code calculated the vibrations at Γ by perturbation theory in HSEsol, for the relaxed crystal."], "in_general": "The harmonic frequencies at the zone centre of the primitive cell are calculated in the ground state's own method and magnetic order, for a metal or an insulator. They leave out the longitudinal shift, anharmonicity and the rest of the zone, so they can't show that a crystal is stable. Against 15 or more crystals' measurements, r²SCAN's and HSE06's highest frequency was typically 2 or 3% off, more if soft. Our DFT code gives the force constants, or VASP the forces on displaced atoms, from which our own scripts take them. The scripts impose the crystal's symmetry and the acoustic sum rule, and find the modes."}, "notes": ["Our DFT code calculated the vibrations at Γ by perturbation theory in HSEsol, for the relaxed crystal."], "structure": {"cell": {"a": 5.366}, "sites": [["Zn", "4a", 0, 0, 0], ["S", "4c", 0.25, 0.25, 0.25]], "relaxed_in": "HSEsol", "starting_structure": "a measured one from the Crystallography Open Database"}, "values": {"lowest_optical_vibration_at_Γ_in_cm⁻¹": 284, "highest_vibration_at_Γ_without_the_longitudinal_shift_in_cm⁻¹": 284}, "notes_on_the_results": {"notes": ["Optical vibrations at Γ in cm⁻¹: 284 (×3). Its kinetic energy is 67% S and 33% Zn. In a polar crystal these are the transverse frequencies.", "Each element's frequency in cm⁻¹, if one of its atoms moved in every primitive cell, all in step, with the other atoms held, as a root mean square over sites and directions: Zn 163 and S 232. That leaves out the forces between an atom and its own copies, the nearest 3.8 Å away, so an atom that moved alone could be far faster. The root mean square of all the frequencies at Γ, with the three acoustic ones as zero, is 201 cm⁻¹."]}, "run_times": {"this_calculation": ["Our DFT code, HSEsol DFPT Γ-point phonons with their ground state (2 atoms, 7×7×7 k-mesh): 59 s on 16 vCPUs (Intel Xeon)."]}}